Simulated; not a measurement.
{"formula": "CoAs2", "space_group": "P2_1/c", "property": "point defect", "of": {"defect": "Si on As's site", "site": ["As", "4e", 0.1571, 0.1344, 0.8259]}, "method": {"name": "r²SCAN supercell at one k-point, searched from several starting structures in PBEsol, corrected for its size, and set against HSE06's band edges", "program": "VASP 6.6.1, with our DFT code for the band edges and the permittivity, and pydefect 0.10.1 for the correction", "known_error": "Twenty-four acceptors' levels were 0.26 eV from measured ones on average, and mostly too deep; formation energies were 0.5 eV off for Schottky and Frenkel pairs, nearly all in halides, and a like calculation of neutral oxygen vacancies was 0.8 eV off."}, "notes": ["Aligned by the mean electrostatic potential, HSE06's valence-band top lies 0.24 eV below r²SCAN's, and its conduction-band bottom 0.18 eV below r²SCAN's, whose gap is 0.22 eV with the supercell's settings. Unless it is said below, a deep level stays put while those edges move, so its depth changes by that edge's shift.", "This method can miss carriers that trap themselves on low-spin Co in its oxides, so it may miss one on Co here, and a shallow level may in truth be deep.", "Only the nearest neighbours are listed, so longer bonds may be left out. HSE06 may make the gap of a non-magnetic compound of Co far too wide, as it does pyrite's by over 1 eV, so levels may lie nearer one edge or both than is given. The edges' error also passes into the formation energies of charged states, and of those with a shallow or localised carrier."], "caution": "The crystal's structure or ground state is in some doubt; see the notes after the results.", "values": {"host_band_gap_eV": 0.28, "stable_charges": [0, -1], "transition_levels": [{"charges": "0/-1", "above_valence_band_eV": 0.01, "below_conduction_band_eV": 0.27, "kind": "shallow acceptor"}], "formation_energy_with_fermi_level_at_valence_band_top_eV": {"0": 1.22, "-1": 1.23}, "formation_energy_with_fermi_level_in_mid_gap_eV": 1.09, "growth_for_these_energies": {"favours_the_defect": "most", "chemical_potentials_from_elements_at_0_K_eV": {"Si": -0.74, "As": -0.31}, "in_equilibrium_with": ["solid CoAs₃ from the Materials Project", "solid CoSi from the Materials Project"]}}, "structure": {"cell": {"a": 5.886, "b": 5.847, "c": 5.937, "beta": 115.78}, "sites": [["Co", "4e", 0.2286, 0.0012, 0.2157], ["As", "4e", 0.1571, 0.1344, 0.8259], ["As", "4e", 0.3459, 0.6324, 0.1335]], "relaxed_in": "r²SCAN", "starting_structure": "a measured one from the Crystallography Open Database"}, "ground_state": {"method": "r²SCAN", "program": "our DFT code", "energy_above_hull_meV_per_atom": 0, "magnetic_order": "none"}, "notes_on_the_results": {"notes": ["Charges from +1 to −1 were calculated, in a supercell of 72 atoms whose images lie 10.7 Å apart. There, at one mean-value k-point, away from Γ, VASP relaxed seven defect structures with PBEsol, and then, with r²SCAN, the best at each charge that the defect held. A relaxation stops, often at its first step in the second functional, once it is predicted to gain under 4 meV more in the first or 8 meV in the second, and that gain is counted. One that runs out of steps may have up to 50 meV left. The size correction (after Kumagai and Oba) uses a static permittivity of 32 to 39 by axis, from our DFT code's perturbation theory with r²SCAN. That functional gives this crystal a direct gap of only 0.30 eV, so the permittivity is a rough one, from a coarse k-mesh that avoids the points of high symmetry. Of two sites it is on the one that is lowest at a charge of −1, by 0.06 eV in PBEsol. Its other charges were started only there, and on another site its levels may differ.", "The level (0/−1) is shallow: no deeper state of its hole was found by a search that began in PBEsol, and a hydrogen-like model with a calculated band mass of 0.47 free-electron masses binds it by under 0.01 eV.", "At a charge of −1, it has 3 Co at 2.30 Å and 1 As at 2.42 Å, where As had 3 Co at 2.31 Å and 1 As at 2.47 Å.", "The remaining notes are on the crystal's structure and ground state.", "In r²SCAN, a gap as narrow as this crystal's is often half the real one, or less."]}, "run_times": {"this_property": ["Our DFT code, r²SCAN single point (12 atoms, 48 k-points): 10 s on 4 vCPUs (AMD EPYC).", "Our DFT code, HSE06 single point with band energies, 2 runs (12 atoms, 96 k-points): 3.5 min (bands at 5 k-points) and 4.3 min (bands at 7 k-points) on 16 vCPUs (AMD EPYC).", "Our DFT code, r²SCAN single point with band energies (12 atoms, 5×5×5 k-mesh, bands at 4 k-points): 11 s on 4 vCPUs (AMD EPYC).", "Our DFT code, r²SCAN DFPT permittivity and Born charges with their ground state (12 atoms, 48 k-points): 5.2 min on 16 vCPUs (AMD EPYC).", "Our DFT code, r²SCAN DFPT Γ-point phonons with their ground state (12 atoms, 48 k-points): 21 min on 16 vCPUs (AMD EPYC).", "pydefect, finite-size charge corrections, 6 runs: 2 to 3 s each on 4 vCPUs (Intel Xeon), summing to 14 s.", "Its runs, timed or not, include those on the perfect crystal, and any on an element, but not those behind its hull of competing phases."]}}